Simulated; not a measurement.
{"property": "migration barrier of a dopant or an impurity", "host": "TiO2", "host_structure": "rutile", "guest": "F", "defect": "interstitial F", "charge": 1, "unpaired_electrons": 0, "choice_of_charge": "A rough first look in r²SCAN tried the charges +1 and −1. This one was taken as the lowest of those over part of the gap. It needn't be the stable one at a given Fermi level.", "definition": "The highest point of the lowest path that was found on which the guest can travel without end in at least one direction, counted from the defect's lowest form (a form is a relaxed local minimum), at a fixed charge and spin. As for diffusion in equilibrium, the path needn't pass through that form, though a guest that starts there has to get out of it first. The guest may take a host atom's site while that atom stays beside it (within 3.3 Å for the lowest form, unless the path has a lower one, and about 4.5 Å on the way, or 0.3 Å more in the larger cell). It leaves out the energy to form the defect, and any trapping at others.", "method": "Plane-wave PAW DFT in our DFT code, on the host's r²SCAN lattice, with the supercell fixed and all atoms free. Forms were relaxed from many starts and joined by climbing-image elastic bands, in r²SCAN at 420 eV, in 72 sites with one mean-value k-point. The search then went on from its low forms and hops in 270 sites with one mean-value k-point. In all it took 146 relaxations and 130 bands in r²SCAN. r²SCAN's barrier is from single points on the deciding structures, at 520 eV with 2×2×2 k-points. HSE06's adds to each of those the change from r²SCAN to HSE06 in the 72-site cell, where both relaxed the forms and the bands. HSE06 had no search of its own. The barrier has no spin polarisation. Single points at 420 eV, with the searches' k-points, then tested the lowest form and the highest saddle against r²SCAN's triplet and, if that lay under 2.5 eV above, against a start with opposite spins. Warnings about magnetism can come from those. A charged cell has a uniform background, and no correction, which would nearly cancel in a barrier. There is no zero-point, thermal, spin–orbit or added dispersion term.", "known_errors": "Against measured barriers of interstitials, r²SCAN missed 13 in covalent semiconductors, mostly silicon, by 0.11 eV on average (at worst 0.75 too low); 5 of H, Li and He in TiO₂, SnO₂ and In₂O₃ by 0.42 eV on average (at worst 1.15 too low); and 10 loosely measured ones, most in nitrides, by 0.43 eV on average (at worst 1.15 too low). HSE06 did about as well. None was of a halogen or in HfO₂, ZrO₂ or Al₂O₃, and a measured barrier can include trapping or be along a harder direction. The search can miss a lower form or path. A second one, with other random starts and twice the effort, moved 3 of 97 barriers by over 0.1 eV. VASP, on the same structures, came within 0.02 eV of 18 r²SCAN barriers of closed-shell defects in hosts with a gap, on average, and 0.11 at worst.", "doubts": ["Some of these results are doubtful; see the notes after them."], "migration_barrier_eV": {"r2SCAN": 2.44, "HSE06": 2.92}, "r2SCAN_barrier_is_for_travel": "along [1 -1 0]", "directions": {"about": "These are r²SCAN's as relaxed, and those by extent count from form A. Directions and planes are in the conventional cell, and stand for their equivalents, which together may span more dimensions than one path does. All but the lowest had a lighter search, and so are upper bounds.", "r2SCAN_barriers_by_extent_of_travel_eV": {"along [1 -1 0]": 2.44, "in all three dimensions": 2.62}, "if_it_never_rests_on_a_host_site": {"r2SCAN_barrier_eV": 1.32, "from_a_form_whose_r2SCAN_energy_is_eV": 2.14, "which_is": "F 0.9 Å from a site of O. Nearest to the guest are 1 O at 1.48 Å."}}, "path": {"about": "Structures and energies here are r²SCAN's as relaxed, before the final single points, and energies count from form A. A letter stands for all of a form's copies by symmetry, and a hop may be taken either way. Up to five of the lowest forms are listed, with those on the path. Other atoms than those named may lie well off their sites.", "forms": {"A": {"r2SCAN_energy_eV": 0.0, "is": "F on a site of O, with a displaced O atom 2.4 Å from it. Nearest to the guest are 3 Ti at 2.10 to 2.20 Å, 1 O at 2.35 Å and 3 O at 2.59 to 2.61 Å."}, "B": {"r2SCAN_energy_eV": 0.03, "is": "F on a site of O, with a displaced O atom 2.3 Å from it. Nearest to the guest are 3 Ti at 2.04 to 2.19 Å and 2 O at 2.34 to 2.51 Å."}, "C": {"r2SCAN_energy_eV": 0.12, "is": "F on a site of O, with a displaced O atom 2.6 Å from it. Nearest to the guest are 3 Ti at 2.14 to 2.16 Å and 2 O at 2.56 to 2.59 Å."}, "D": {"r2SCAN_energy_eV": 0.13, "is": "F on a site of O, with a displaced O atom 2.7 Å from it. Nearest to the guest are 3 Ti at 2.13 to 2.15 Å and 1 O at 2.55 Å."}, "E": {"r2SCAN_energy_eV": 0.17, "is": "F on a site of O, with a displaced O atom 3.5 Å from it. Nearest to the guest are 3 Ti at 2.08 to 2.17 Å and 1 O at 2.56 Å."}, "F": {"r2SCAN_energy_eV": 2.14, "is": "F 0.9 Å from a site of O. Nearest to the guest are 1 O at 1.48 Å."}}, "hops": [{"hop": 1, "between": ["A", "F"], "largest_moves": "O by 1.6 Å and F by 0.6 Å", "r2SCAN_energies_along_it_eV": [0.0, 0.34, 0.98, 2.16, 2.14]}, {"hop": 2, "between": ["F", "F"], "largest_moves": "F by 1.7 Å", "r2SCAN_energies_along_it_eV": [2.14, 2.16, 2.44, 2.19, 2.16, 2.14], "is_the_highest": true}, {"hop": 3, "between": ["E", "A"], "largest_moves": "O by 2.0 Å", "r2SCAN_energies_along_it_eV": [0.16, 0.41, 1.04, 0.21, 0.15, 0.08, 0.0]}, {"hop": 4, "between": ["E", "E"], "largest_moves": "O by 0.9 Å and O by 0.9 Å", "r2SCAN_energies_along_it_eV": [0.17, 0.24, 0.25, 0.24, 0.17]}], "a_sequence_of_hops_that_repeats": [1, 2, 1, 3, 4, 3], "at_the_highest_saddle": "Nearest to the guest are 2 O at 1.78 Å."}, "r2SCAN_as_relaxed_by_sites_in_the_supercell_eV": {"72": 2.41, "270": 2.44, "72, for the larger cell's form and saddle": 2.41}, "structures": {"about": "The cells are the host's r²SCAN ones. The atoms are those within 4.5 Å of the guest, in Å from it, as r²SCAN relaxed them. The saddle needn't lie beside the lowest form.", "space_group": "P4_2/mnm (136)", "conventional_cell_ang": [[4.597, 0.0, 0.0], [0.0, 4.597, 0.0], [0.0, 0.0, 2.953]], "supercell_ang": [[13.791, 0.0, 0.0], [0.0, 13.791, 0.0], [0.0, 0.0, 14.767]], "lowest_form": ["F 0.00 0.00 0.00", "Ti -1.19 -0.87 -1.49", "Ti 1.32 1.64 0.10", "Ti -1.15 -0.91 1.64", "O -1.83 0.92 1.14", "O -2.01 -1.63 0.10", "O 2.10 0.67 -1.39", "O 0.25 -2.20 -1.39", "O 2.06 0.64 1.58", "O 0.27 -2.16 1.57", "O 0.25 2.41 -1.35", "O -0.23 0.11 -2.85", "O 0.27 2.42 1.55", "O -2.52 0.61 -1.40", "O 2.56 -1.66 0.10", "O -0.25 0.12 3.06", "Ti 1.20 -3.09 0.09", "Ti 1.14 1.51 -2.84", "O -2.92 0.28 1.83", "Ti 1.12 1.53 3.03", "O -2.09 3.05 0.06", "Ti -3.44 1.45 0.10", "Ti 3.47 -0.77 -1.37", "Ti 3.46 -0.77 1.59", "O -2.03 -1.68 -2.87", "O 2.59 2.95 0.10", "O -1.97 -1.75 3.11", "O 2.56 -1.66 -2.85", "Ti -1.13 3.83 -1.36", "Ti -1.18 3.84 1.56", "O 2.56 -1.66 3.05", "Ti 1.17 -3.06 -2.86", "O 4.36 0.14 0.11", "O -0.23 -4.46 0.11", "Ti 1.16 -3.06 3.08"], "highest_saddle": ["F 0.00 0.00 0.00", "O -0.99 1.48 0.00", "O 0.99 -1.48 0.00", "Ti -2.29 -0.17 0.00", "Ti 2.29 0.17 0.00", "O -1.51 -1.00 -1.54", "O 1.51 1.00 -1.54", "O 1.51 1.00 1.54", "O -1.51 -1.00 1.54", "Ti 0.02 2.47 1.54", "Ti 0.02 2.47 -1.54", "Ti -0.02 -2.47 1.54", "Ti -0.02 -2.47 -1.54", "O 0.91 3.20 0.00", "O -0.91 -3.20 0.00", "O -0.88 1.39 -2.93", "O 0.88 -1.39 2.93", "O -0.88 1.39 2.93", "O 0.88 -1.39 -2.93", "O -3.19 0.88 -1.47", "O -3.19 0.88 1.47", "O 3.19 -0.88 1.47", "O 3.19 -0.88 -1.47", "Ti -2.27 0.02 2.94", "Ti 2.27 -0.02 2.94", "Ti -2.27 0.02 -2.94", "Ti 2.27 -0.02 -2.94", "O -3.72 -1.40 0.00", "O 3.72 1.40 0.00", "O -1.39 3.71 1.47", "O -1.39 3.71 -1.47", "O 1.39 -3.71 1.47", "O 1.39 -3.71 -1.47", "O 0.88 3.23 2.99", "O 0.88 3.23 -2.99", "O -0.88 -3.23 2.99", "O -0.88 -3.23 -2.99"]}, "notes_on_the_results": {"doubts": ["At the highest saddle the closed shell isn't the lowest electronic state. With opposite spins free to part, and no net moment, a single point is lower in HSE06, on r²SCAN's structure in the smaller cell, by 0.18 eV; in HSE06, at its own highest saddle in the smaller cell, by 0.07 eV. The barrier as calculated is the closed shell's, and so may be too high, though another hop, which wasn't tested, could limit its fall."]}, "warnings_in_any_run_including_those_set_aside": {"cutoff_below_recommended": "The cutoff of 420 eV is below the recommended 500 eV.", "changed_orbitals": "An atom's p, d or f electrons moved to other orbitals or atoms between two SCF runs.", "barrier_in_doubt": "The path is highest at an end point, so it has no barrier, to the accuracy of force_tolerance.", "neb_end_point": "The last end point is at least 0.004 eV higher than another geometry on the same side of the energy maximum, so the barrier from this end point is underestimated.", "lost_moment": "An atom or the cell lost its initial magnetic moment.", "no_starting_moments": "The calculation may have missed a lower-energy magnetic state."}, "run_times": ["a first look at one charge, with several r²SCAN relaxations side by side, in our DFT code (73 atoms): 192 s on 16 vCPUs (AMD EPYC).", "a stretch of the search, which is many r²SCAN relaxations and elastic bands, in our DFT code, 8 runs (73 to 271 atoms): 1,472 to 11,997 s each on 16 vCPUs (AMD EPYC).", "r²SCAN single point, in our DFT code, 2 runs (73 atoms): 16 to 29 s each on 16 vCPUs (AMD EPYC).", "r²SCAN single point, at the higher cutoff and on the finer mesh, in our DFT code, 5 runs (271 atoms): 305 to 366 s each on 16 vCPUs (AMD EPYC).", "relaxations in r²SCAN and then in HSE06, in our DFT code, 3 runs (73 atoms): 64 to 98 s each on 16 vCPUs (AMD EPYC).", "elastic bands in r²SCAN and then in HSE06, with their ends' relaxations, in our DFT code, 2 runs (73 atoms): 441 to 625 s each on 16 vCPUs (AMD EPYC).", "HSE06 single point, in our DFT code (73 atoms): 38 s on 16 vCPUs (AMD EPYC).", "r²SCAN single points that test a closed shell against spin-polarised states, in our DFT code (271 atoms): 718 s on 16 vCPUs (AMD EPYC).", "r²SCAN and HSE06 single points that test a closed shell against spin-polarised states, in our DFT code, 2 runs (73 atoms): 169 to 170 s each on 16 vCPUs (AMD EPYC)."]}